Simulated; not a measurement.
{"formula": "NiV2O6", "space_group": "P-1", "property": "surface energy and band edges", "of": {"face": "(1 1 -1)", "termination": "3 O, with Ni at 0.44 Å beneath it as cut"}, "method": {"name": "r²SCAN+U (U = 2.4 eV on Ni and 1 eV on V) on a slab, with HSE06 for the band edges that are marked so", "program": "dft", "known_error": "Magnets with a gap are untested, and on ten faces of other crystals ionisation energies were on average 0.8 eV too low in r²SCAN and 0.4 eV off in HSE06, and up to 1.7 and 1.1 too low. No slab in those tests had a U."}, "notes": ["The slab was started in the crystal's magnetic order, and no other was tried at the face.", "The band edges are the crystal's own, and leave out the face's states in the gap.", "The moments are sizes, for each element's outermost atoms, however deep those lie. Each is within a sphere whose radius is about 0.4 of its atom's shortest bond, so a change in that bond at the face changes the value by that alone.", "The cut parts a slightly buckled plane of atoms, and a face that ends in the whole plane can have very different values.", "The cut breaks 7.5 Ni–O (1.97 to 2.11 Å) and 7.5 V–O (1.98 to 2.34 Å) bonds per nm², for the two new faces together.", "With a U, the d or f electrons at a face may have several states, and no other was sought.", "The slab is bare and stoichiometric. A learned potential (PET-OMat) chose its cut and starting positions, from which r²SCAN+U relaxed it, with its middle held. A reconstruction may have been missed.", "The remaining notes are on the crystal's structure and ground state.", "In our tests on oxides of divalent Mn or Ni, the gap in r²SCAN with a U was mostly too narrow, by up to 1.8 eV.", "r²SCAN+U can choose the wrong magnetic order, or give one to a crystal that really has none."], "caution": "Some of these results are doubtful; see the notes after them.", "values": {"surface_energy_J_per_m2": 0.66, "ionisation_energy_eV": 7.62, "electron_affinity_eV": 5.39, "ionisation_energy_hse06_eV": 8.26, "electron_affinity_hse06_eV": 5.0, "gap_at_face_eV": 1.98, "empty_surface_states_below_conduction_bottom_eV": 0.24, "tensile_surface_stress_averaged_over_directions_N_per_m": 0.8, "outer_atoms_move_out_from_slab_middle_A": {"O": {"least": -0.06, "greatest": 0.24}}, "moment_within_spheres_of_topmost_atoms_μB": {"Ni": 1.62}, "their_moment_within_spheres_in_the_crystal_μB": {"Ni": 1.67}}, "structure": {"cell": {"a": 4.793, "b": 7.142, "c": 8.793, "alpha": 102.13, "beta": 90.19, "gamma": 94.42}, "sites": [["Ni", "1a", 0, 0, 0], ["Ni", "2i", 0.0082, 0.0132, 0.6671], ["V", "2i", 0.1176, 0.5828, 0.7632], ["V", "2i", 0.4527, 0.7151, 0.107], ["V", "2i", 0.4545, 0.7145, 0.4688], ["O", "2i", 0.1109, 0.8236, 0.8013], ["O", "2i", 0.1699, 0.8476, 0.1402], ["O", "2i", 0.1691, 0.8458, 0.4807], ["O", "2i", 0.2079, 0.5252, 0.2541], ["O", "2i", 0.2948, 0.5237, 0.5852], ["O", "2i", 0.2946, 0.526, 0.9225], ["O", "2i", 0.3442, 0.1662, 0.3914], ["O", "2i", 0.3458, 0.1648, 0.9912], ["O", "2i", 0.3655, 0.2114, 0.7002]], "relaxed_in": "r²SCAN+U (U = 2.4 eV on Ni and 1 eV on V)", "starting_structure": "a measured one from the Crystallography Open Database", "slab": {"atoms": 135, "thickness_A": 18.3, "surface_cell": {"a": 8.9, "b": 10.0, "gamma": 115.7}}}, "ground_state": {"method": "r²SCAN+U", "program": "dft", "energy_above_hull_meV_per_atom": 0, "magnetic_order": "ferromagnetic", "kind_of_order_is_decided_in_this_method": false}, "notes_on_the_results": {"notes": ["The surface energy isn't converged with thickness, or else the two slabs' spins or orbitals are in different states: a thinner slab gives 0.71 J/m².", "The remaining notes are on the crystal's structure and ground state.", "The magnetic order is undecided, since the lowest states are too close to rank with confidence.", "The gap depends on the order: in r²SCAN+U and on the same k-points, another state, with opposed spins and no net moment, has a gap that is 0.09 eV wider."]}, "run_times": {"this_property": ["The learned potential PET-OMat, first guess at the structure, which DFT may not use (27 atoms): 10 s on 4 vCPUs (AMD EPYC).", "The learned potential PET-OMat, screening and relaxations of candidate slabs, 4 runs: from 2.7 min (at most 96 atoms, 1 face) to 9.7 min (at most 96 atoms, 12 faces) on 16 vCPUs (AMD EPYC), summing to 25 min.", "r²SCAN+U relaxation in a fixed cell, 4 runs (spin-polarised, cell with vacuum): from 5.7 min (54 atoms, 8 k-points, 8 steps) to 9.3 min (81 atoms, 4 k-points, 7 steps) on 16 vCPUs (AMD EPYC), summing to 29 min.", "r²SCAN+U relaxation in a fixed cell, 2 runs (135 atoms, 4 k-points, spin-polarised, cell with vacuum): 13 min (6 steps) and 18 min (8 steps) on 32 vCPUs (AMD EPYC).", "r²SCAN+U single point, 10 runs (spin-polarised): from 30 s (27 atoms, 42 k-points) to 3.4 min (81 atoms, 9 k-points, cell with vacuum) on 16 vCPUs, summing to 21 min.", "r²SCAN+U single point, 2 runs (135 atoms, spin-polarised, cell with vacuum): 3.5 min (6 k-points) and 4.5 min (9 k-points) on 32 vCPUs (AMD EPYC).", "r²SCAN+U single point with band energies, 3 runs (spin-polarised, cell with vacuum): from 9.2 min (81 atoms, 15 k-points, bands at 29 k-points) to 18 min (135 atoms, 6 k-points, bands at 17 k-points) on 32 vCPUs, summing to 44 min.", "r²SCAN+U single point with band energies (27 atoms, 30 k-points, bands at 1 k-point, spin-polarised): 22 s on 16 vCPUs (AMD EPYC).", "HSE06 single point with band energies (27 atoms, 30 k-points, bands at 3 k-points, spin-polarised): 16 min on 16 vCPUs (Intel Xeon).", "HSE06 single point (54 atoms, 6 k-points, spin-polarised, cell with vacuum): 31 min on 16 vCPUs (AMD EPYC).", "HSE06 single point, 2 runs (81 atoms, 4 k-points, spin-polarised, cell with vacuum): 52 to 57 min each on 32 vCPUs (AMD EPYC).", "Together these used 134 vCPU-hours.", "These runs were for 3 cuts of its faces together."]}}